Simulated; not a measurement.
{"formula": "Sr4AlNbO8", "space_group": "P2_1/c", "property": "electric field gradients and quadrupole couplings", "method": {"name": "r²SCAN", "program": "dft", "known_error": "In our tests on 74 crystals, 83 quadrupole couplings of various elements lay typically 10% from the measured ones, and within 25% four times in five, though small ones can be far off."}, "notes": ["The gradients are for atoms at rest. Vzz is the tensor's principal value of largest size. A coupling is the size of eQVzz/h, for the isotope's tabulated quadrupole moment Q (Stone, IAEA, INDC(NDS)-0833, 2021). A site's number counts its element's sites in the structure's order.", "The remaining notes are on the crystal's structure and ground state.", "In a wide-gap oxide of Ti, V, Nb, Ta, Mo or W, the gap in r²SCAN is typically 0 to 15% below the measured edge of absorption, by our tests."], "caution": "Some of these results are doubtful; see the notes after them.", "structure": {"cell": {"a": 7.175, "b": 5.821, "c": 19.715, "beta": 97.55}, "sites": [["Sr", "4e", 0.0019, 0.2499, 0.3651], ["Sr", "4e", 0.2115, 0.2205, 0.5463], ["Sr", "4e", 0.3611, 0.7162, 0.7906], ["Sr", "4e", 0.4738, 0.7516, 0.0966], ["Al", "4e", 0.2321, 0.7163, 0.4428], ["Nb", "4e", 0.1609, 0.2406, 0.7111], ["O", "4e", 0.0026, 0.5108, 0.7442], ["O", "4e", 0.049, 0.7099, 0.8747], ["O", "4e", 0.1604, 0.699, 0.0219], ["O", "4e", 0.2526, 0.0844, 0.9431], ["O", "4e", 0.2885, 0.0333, 0.1617], ["O", "4e", 0.2964, 0.5097, 0.1786], ["O", "4e", 0.3212, 0.2239, 0.2948], ["O", "4e", 0.439, 0.6589, 0.9216]], "relaxed_in": "r²SCAN", "starting_structure": "a calculated one from the Materials Project"}, "values": {"sites": {"Sr1": {"Vzz_1e21_V_per_m2": -5.97, "asymmetry": 0.78, "isotope": "87Sr", "quadrupole_coupling_size_MHz": 44.0, "highest_NQR_line_MHz": 6.96}, "Sr2": {"Vzz_1e21_V_per_m2": 6.07, "asymmetry": 0.76, "isotope": "87Sr", "quadrupole_coupling_size_MHz": 44.8, "highest_NQR_line_MHz": 7.09}, "Sr3": {"Vzz_1e21_V_per_m2": -6.52, "asymmetry": 0.49, "isotope": "87Sr", "quadrupole_coupling_size_MHz": 48.1, "highest_NQR_line_MHz": 7.86}, "Sr4": {"Vzz_1e21_V_per_m2": -6.97, "asymmetry": 0.45, "isotope": "87Sr", "quadrupole_coupling_size_MHz": 51.4, "highest_NQR_line_MHz": 8.42}, "Al": {"Vzz_1e21_V_per_m2": 1.54, "asymmetry": 0.82, "Vzz_axis": "towards a neighbouring O", "isotope": "27Al", "quadrupole_coupling_size_MHz": 5.45, "highest_NQR_line_MHz": 1.48}, "Nb": {"Vzz_1e21_V_per_m2": 2.44, "asymmetry": 0.46, "isotope": "93Nb", "quadrupole_coupling_size_MHz": 18.8, "highest_NQR_line_MHz": 3.09}, "O1": {"Vzz_1e21_V_per_m2": -1.58, "asymmetry": 0.98, "isotope": "17O", "quadrupole_coupling_size_MHz": 0.98, "highest_NQR_line_MHz": 0.26}, "O2": {"Vzz_1e21_V_per_m2": 2.16, "asymmetry": 0.46, "isotope": "17O", "quadrupole_coupling_size_MHz": 1.33, "highest_NQR_line_MHz": 0.386}, "O3": {"Vzz_1e21_V_per_m2": 1.92, "asymmetry": 0.18, "isotope": "17O", "quadrupole_coupling_size_MHz": 1.19, "highest_NQR_line_MHz": 0.354}, "O4": {"Vzz_1e21_V_per_m2": 1.98, "asymmetry": 0.53, "isotope": "17O", "quadrupole_coupling_size_MHz": 1.22, "highest_NQR_line_MHz": 0.35}, "O5": {"Vzz_1e21_V_per_m2": 1.45, "asymmetry": 0.99, "isotope": "17O", "quadrupole_coupling_size_MHz": 0.897, "highest_NQR_line_MHz": 0.238}, "O6": {"Vzz_1e21_V_per_m2": -1.65, "asymmetry": 0.76, "isotope": "17O", "quadrupole_coupling_size_MHz": 1.02, "highest_NQR_line_MHz": 0.282}, "O7": {"Vzz_1e21_V_per_m2": -1.81, "asymmetry": 0.29, "isotope": "17O", "quadrupole_coupling_size_MHz": 1.12, "highest_NQR_line_MHz": 0.331}, "O8": {"Vzz_1e21_V_per_m2": 0.78, "asymmetry": 0.74, "isotope": "17O", "quadrupole_coupling_size_MHz": 0.485, "highest_NQR_line_MHz": 0.134}}}, "ground_state": {"method": "r²SCAN", "program": "dft", "energy_above_hull_meV_per_atom": 5, "magnetic_order": "none"}, "notes_on_the_results": {"notes": ["By Löwdin's projections, Al's p orbital along the axis of Vzz holds 0.44 electrons, and the two across it 0.44 each on average. These counts move charge from anions to cations, so they compare only between sites with like neighbours, and to about 0.03 electron. In our tests an imbalance of under 0.2 electron followed the gradient poorly.", "Where the asymmetry is near 1, Vzz's sign and axis say little."]}, "run_times": {"this_property": ["r²SCAN single point with electric field gradients (56 atoms, 60 k-points): 34 s on 16 vCPUs (AMD EPYC).", "r²SCAN single point (56 atoms, 60 k-points): 51 s on 16 vCPUs (AMD EPYC).", "Together these used 23 vCPU-minutes."]}}